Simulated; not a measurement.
{"what": "Decomposition of cyclo[CH2CH2CHCHCHCHCHCH] in the gas", "formula": "C8H10", "about": "The first step by which one uncharged molecule falls into two, in the gas, which competes with atomic layer deposition. Routes of several steps, chains of radicals, reactions between molecules and those on surfaces weren't searched, and any of them can be far faster. The molecule is a precursor, a co-reactant or a possible by-product of a cycle that deposits a conductor, and may never have been made. Formulas show which atoms are joined, and no multiple bonds.", "method": {"program": "The DFT code, in Gaussian basis sets, with all electrons and scalar relativity (X2C), but for the values that are marked as in plane waves.", "search": "The learned potential OrbMol-v2 searched each species' shapes, conformers and spins. It also ranked the breaking of every bond outside a ring, and the usual eliminations, in which an atom or group moves through a ring of up to six to another that then leaves. It sought the saddles of up to six with low products. DFT followed the loss of each ligand from a metal, and what the potential found likeliest of the rest. Retro-ene steps, those that break two bonds of a ring, and most within one alkyl group weren't searched.", "structures": "The lowest few forms of each low spin, and the saddles, were relaxed in PBE0-D3(BJ), which also gave the harmonic vibrations. That used x2c-TZVPPall on C and H, and the energies' basis on other atoms.", "energies": "Single points on those structures, each with a search for lower electronic states, in x2c-TZVPPall (quadruple zeta from K on) with added diffuse functions, and with no counterpoise correction. Open shells are unrestricted, and so is a singlet where that lowers it. Each species has the spin that is lowest in ωB97M-V, which is the main method, and a saddle has the molecule's. ωB97M(2) is a double hybrid, which can fail badly for a partly filled d shell.", "CCSD(T)": "On restricted Hartree–Fock orbitals, in x2c-TZVPPall, plus MP2's change on going to x2c-QZVPPall with added diffuse functions. Hf to Hg instead have cc-pwCVTZ-PP and cc-pwCVQZ-PP, with core potentials. The valence is correlated, with any shells just under it. It isn't extrapolated to a complete basis.", "plane_waves": "Four functionals that are used on metals' surfaces are shown for comparison, and enter no rate. They are PAW single points on the same structures and spins, with 10 Å or more between periodic images, and cutoffs centred on 510 or 570 eV. RPBE has no dispersion, and optB88-vdW is close kin to rev-vdW-DF2, so their agreement shows little.", "thermal_terms": "An ideal gas of rigid rotors with unscaled harmonic vibrations, in one conformer. The entropy of modes under about 100 cm⁻¹ is damped by Grimme's formula. All the methods share these terms, and the spin–orbit shift.", "charges_and_bond_orders": "Intrinsic charges come from the DFT code's own form of intrinsic atomic orbitals, and bond orders are Wiberg–Mayer indices in similar orbitals.", "rates": "A channel with a saddle has transition-state theory's rate, with no tunnelling. One without is a rough ceiling, as no path was calculated: the equilibrium constant, times the rate at which its products would rejoin at every collision of hard spheres 5 Å across. That ceiling and kT/h cap every channel. A barrier to rejoining, a change of spin or the need to line up can make the real rate lower by powers of ten. Each is then slowed to 100 Pa of N2 by Lindemann and Hinshelwood's formula, with strong collisions and harmonic states. They're forward rates alone, and an error of 10 kJ/mol changes one 8-fold at 300 °C. The shared entropies' error can be tenfold too, and isn't in the spread."}, "check_against_measurements": "On 36 measured main-group bond enthalpies (nearly all to H, halogens or alkyls, and none of them to Ga or In), ωB97M-V is off by a mean of 10 kJ/mol (3.1%), and passes the marks that were set beforehand. Against 5 measured rates of silanes' and aluminium alkyls' eliminations at high pressure, the rates were off by a mean factor of 18.1 in ωB97M-V, 19.8 in PBE0-D3(BJ) and 86.0 in r²SCAN-D4. As free-energy barriers, in ωB97M-V, 8 differences between them of over 0.2 eV (0.68 on average) were 29% off, and 100% had the right sign. So ωB97M-V missed our pass mark (tenfold, with differences under 50% off and 85% right in sign). No transition metal's rate was checked, nor the slowing at low pressure.", "searched": {"starts_of_the_molecule": 16, "channels_ranked_by_the_learned_potential": 11, "saddles_sought": 6, "saddles_that_it_found": 5}, "doubts": ["A molecule with a ring or a multiple bond often falls apart fastest by a shift of hydrogen, a retro-ene step or its ring's opening, which the total lacks.", "Some of these results are doubtful; see the notes after them."], "channels": [{"reaction": "cyclo[CH2CH2CHCHCHCHCHCH] → cyclo[CH2CHCHCHCHCHCHCH] + H", "how": "a covalent bond breaks", "products_less_the_molecule": {"enthalpy_at_298_K_kJ_per_mol": {"ωB97M-V": 241.5, "PBE0-D3(BJ)": 220.7, "r²SCAN-D4": 212.2, "ωB97M(2)": 246.0, "CCSD(T)": 248.2}, "agreement": "They agree on its sign, and span 36 kJ/mol, or 15% of ωB97M-V's.", "the_same_in_plane_waves": {"rev-vdW-DF2": 232.0, "r²SCAN+rVV10": 213.1, "optB88-vdW": 228.2, "RPBE": 206.5}, "PBE0-D3(BJ)_entropy_at_298_K_and_1_bar_J_per_mol_K": 116}, "ceiling_on_the_forward_rate_at_300_°C": {"log10_per_s_in_100_Pa_of_N2": {"ωB97M-V": -5.3, "PBE0-D3(BJ)": -3.4, "r²SCAN-D4": -2.6, "ωB97M(2)": -5.7, "CCSD(T)": -5.9}, "in_ωB97M-V": {"at_high_pressure": {"log10_per_s": -5.3, "Arrhenius_energy_kJ_per_mol": 243, "log10_of_the_prefactor_per_s": 16.9}, "log10_of_the_share_of_10_Pa_of_this_reactant_that_this_step_alone_would_split_at_equilibrium": -5.9}}}, {"reaction": "cyclo[CH2CH2CHCHCHCHCHCH] → cyclo[CCCH2CH2CHCHCHCH] + H2", "how": "an elimination", "products_less_the_molecule": {"enthalpy_at_298_K_kJ_per_mol": {"ωB97M-V": 139.6, "PBE0-D3(BJ)": 152.0, "r²SCAN-D4": 137.5, "ωB97M(2)": 134.7, "CCSD(T)": 133.4}, "agreement": "They agree on its sign, and span 19 kJ/mol, or 13% of ωB97M-V's.", "the_same_in_plane_waves": {"rev-vdW-DF2": 125.2, "r²SCAN+rVV10": 138.0, "optB88-vdW": 121.3, "RPBE": 113.7}, "PBE0-D3(BJ)_entropy_at_298_K_and_1_bar_J_per_mol_K": 129}, "saddle": "In 48 tries the learned potential found no saddle that joins these, which doesn't show that there is none. It has no rate."}, {"reaction": "cyclo[CH2CH2CHCHCHCHCHCH] → cyclo[CCHCH2CHCHCHCHCH] + H2", "how": "an elimination", "products_less_the_molecule": {"enthalpy_at_298_K_kJ_per_mol": {"ωB97M-V": 120.0, "PBE0-D3(BJ)": 124.0, "r²SCAN-D4": 107.7, "ωB97M(2)": 121.7, "CCSD(T)": 117.9}, "agreement": "They agree on its sign, and span 16 kJ/mol, or 14% of ωB97M-V's.", "the_same_in_plane_waves": {"rev-vdW-DF2": 95.9, "r²SCAN+rVV10": 109.2, "optB88-vdW": 92.4, "RPBE": 81.0}, "PBE0-D3(BJ)_entropy_at_298_K_and_1_bar_J_per_mol_K": 130}, "saddle": "The learned potential found a saddle, but neither PBE0-D3(BJ) nor ωB97M-V gave one from it that joins these. It has no rate."}], "these_channels_together": {"conditions": "10 Pa of the vapour in 100 Pa of N2. In ωB97M-V at 300 °C the fastest is cyclo[CH2CH2CHCHCHCHCHCH] → cyclo[CH2CHCHCHCHCHCHCH] + H, which has only a ceiling. It's for single molecules, with no oligomer counted.", "fastest_of_them_at_300_°C": "the same in every method", "log10_of_the_ceiling_on_the_forward_rate_per_s": {"100 °C": {"ωB97M-V": -17.1, "PBE0-D3(BJ)": -14.2, "r²SCAN-D4": -13.0, "ωB97M(2)": -17.7, "CCSD(T)": -18.0}, "200 °C": {"ωB97M-V": -9.9, "PBE0-D3(BJ)": -7.6, "r²SCAN-D4": -6.7, "ωB97M(2)": -10.4, "CCSD(T)": -10.7}, "300 °C": {"ωB97M-V": -5.3, "PBE0-D3(BJ)": -3.4, "r²SCAN-D4": -2.6, "ωB97M(2)": -5.7, "CCSD(T)": -5.9}, "400 °C": {"ωB97M-V": -2.0, "PBE0-D3(BJ)": -0.3, "r²SCAN-D4": 0.3, "ωB97M(2)": -2.3, "CCSD(T)": -2.5}}, "spread_across_methods_in_powers_of_ten": {"100 °C": 5.0, "200 °C": 4.0, "300 °C": 3.3, "400 °C": 2.8}, "°C_at_which_the_ceiling_on_the_forward_rate_reaches_0.01_per_s": {"ωB97M-V": 400, "PBE0-D3(BJ)": 340, "r²SCAN-D4": 320, "ωB97M(2)": 410, "CCSD(T)": 415}, "°C_at_which_cyclo[CH2CH2CHCHCHCHCHCH] → cyclo[CH2CHCHCHCHCHCHCH] + H_alone_would_split_1%_of_10_Pa_of_its_reactant_at_equilibrium": {"ωB97M-V": 605, "PBE0-D3(BJ)": 530, "r²SCAN-D4": 500, "ωB97M(2)": 620, "CCSD(T)": 625}}, "species": [{"species": "cyclo[CH2CH2CHCHCHCHCHCH]", "spin_in_ωB97M-V": "singlet", "in_PBE0-D3(BJ)": {"bond_lengths_Å": {"C–H": [1.08, 1.09], "C–C": [1.34, 1.35, 1.45, 1.47, 1.5, 1.58]}, "dipole_moment_D": 0.85, "highest_filled_level_eV": -6.1, "orbital_gap_eV": 4.81, "zero_point_energy_kJ_per_mol": 412.2, "entropy_at_298_K_J_per_mol_K": 344, "atoms_Å": "C 0.000 0.000 0.000; H 0.124 -1.066 0.171; C 0.833 0.856 0.633; H 1.507 0.413 1.363; C 1.031 2.305 0.503; H 1.643 2.680 1.320; C 0.693 3.270 -0.380; H 1.071 4.253 -0.116; C -0.062 3.240 -1.678; H 0.399 2.504 -2.340; H 0.028 4.216 -2.161; C -1.580 2.823 -1.606; H -2.192 3.648 -1.240; H -1.905 2.565 -2.615; C -1.525 1.684 -0.675; H -1.521 1.960 0.374; C -0.941 0.518 -0.969; H -0.936 0.119 -1.982"}}, {"species": "cyclo[CH2CHCHCHCHCHCHCH]", "spin_in_ωB97M-V": "doublet", "in_PBE0-D3(BJ)": {"bond_lengths_Å": {"C–H": [1.08, 1.09], "C–C": [1.35, 1.39, 1.43, 1.5]}, "atoms_Å": "C 0.000 0.000 0.000; H -0.288 1.037 -0.157; C 1.254 -0.288 -0.533; H 1.684 0.535 -1.097; C 2.046 -1.473 -0.547; H 2.768 -1.528 -1.358; C 2.072 -2.470 0.359; H 2.736 -3.311 0.190; C 1.258 -2.459 1.612; H 1.218 -1.431 1.987; H 1.739 -3.076 2.373; C -0.143 -2.929 1.386; H -0.381 -3.958 1.634; C -1.124 -2.130 0.924; H -2.130 -2.544 0.916; C -1.037 -0.763 0.530; H -1.978 -0.225 0.603"}}, {"species": "H", "spin_in_ωB97M-V": "doublet"}, {"species": "cyclo[CCHCH2CHCHCHCHCH]", "spin_in_ωB97M-V": "singlet", "in_PBE0-D3(BJ)": {"bond_lengths_Å": {"C–C": [1.29, 1.31, 1.35, 1.36, 1.45, 1.49, 1.53], "C–H": [1.08, 1.09]}, "atoms_Å": "C 0.000 0.000 0.000; C -1.150 0.433 0.466; H -1.618 1.343 0.106; C -1.807 -0.336 1.498; H -2.884 -0.211 1.575; C -1.248 -1.177 2.403; H -1.981 -1.646 3.053; C 0.093 -1.623 2.731; H 0.051 -2.400 3.491; C 1.364 -1.338 2.371; H 2.115 -1.959 2.852; C 1.902 -0.343 1.396; H 2.979 -0.473 1.285; H 1.726 0.679 1.731; C 1.165 -0.553 0.073; H 1.551 -1.277 -0.634"}}, {"species": "H2", "spin_in_ωB97M-V": "singlet", "in_PBE0-D3(BJ)": {"bond_lengths_Å": {"H–H": [0.74]}, "atoms_Å": "H 0.000 0.000 0.000; H -0.017 0.678 -0.309"}}, {"species": "cyclo[CCCH2CH2CHCHCHCH]", "spin_in_ωB97M-V": "singlet", "in_PBE0-D3(BJ)": {"bond_lengths_Å": {"C–C": [1.21, 1.35, 1.4, 1.45, 1.5, 1.56], "C–H": [1.08, 1.09]}, "atoms_Å": "C 0.000 0.000 0.000; C -0.684 0.891 -0.445; C -0.736 2.223 -1.011; H -1.336 2.909 -0.411; H -1.134 2.243 -2.029; C 0.764 2.653 -0.989; H 1.305 1.939 -1.612; H 0.858 3.637 -1.456; C 1.363 2.716 0.382; H 1.405 3.722 0.792; C 1.932 1.780 1.169; H 2.410 2.185 2.059; C 2.051 0.334 1.102; H 2.920 -0.083 1.603; C 1.150 -0.540 0.598; H 1.329 -1.607 0.650"}}], "relaxed_again_in_plane_waves": {"method": "From the same search, relaxed in rev-vdW-DF2 with the spin held, and with vibrations by finite differences. Its entropy is harmonic, at 1 bar, with softer modes raised to 50 cm⁻¹.", "species": [{"species": "cyclo[CH2CH2CHCHCHCHCHCH]", "in_rev-vdW-DF2": {"spin": "singlet", "entropy_at_298_K_J_per_mol_K": 341, "wavenumbers_cm⁻¹_(imaginary_as_negative)": "162 207 276 327 340 410 458 602 609 658 764 781 802 820 839 875 942 956 964 978 1003 1042 1085 1131 1164 1205 1238 1274 1288 1302 1325 1395 1421 1435 1449 1526 1585 1614 2939 2960 2982 3009 3011 3015 3030 3048 3049 3054"}}]}, "notes_on_the_results": {"doubts": ["The total lacks cyclo[CH2CH2CHCHCHCHCHCH] → cyclo[CCCH2CH2CHCHCHCH] + H2, which has no rate but may be faster.", "The total lacks cyclo[CH2CH2CHCHCHCHCHCH] → cyclo[CCHCH2CHCHCHCHCH] + H2, which has no rate but may be faster.", "In PBE0-D3(BJ), cyclo[CCHCH2CHCHCHCHCH] has a rearranged form, with 1 C–C bond formed, that is about 29 kJ/mol lower. The values are for the intact form."]}, "run_times": ["search over shapes, conformers and spins, with the learned potential OrbMol-v2, 5 runs (2 to 18 atoms): 13 to 48 s each on 4 vCPUs (AMD EPYC, Intel Xeon).", "rev-vdW-DF2 relaxations and vibrations in plane waves, in the DFT code (18 atoms): 2,354 s on 8 vCPUs (Intel Xeon).", "single points in four functionals in plane waves, in the DFT code, 7 runs (1 to 18 atoms): 44 to 339 s each on 8 vCPUs (AMD EPYC, Intel Xeon).", "PBE0-D3(BJ) relaxations and vibrations, in the DFT code, 4 runs (16 to 18 atoms): 152 to 201 s each on 8 vCPUs (Intel Xeon).", "single points in four functionals, with PBE0's charges and bond orders, in the DFT code, 4 runs (16 to 18 atoms): 56 to 215 s each on 8 vCPUs (AMD EPYC, Intel Xeon).", "survey of the ways to fall apart, with the learned potential OrbMol-v2 (18 atoms): 63 s on 4 vCPUs (AMD EPYC).", "CCSD(T) in a triple-zeta basis, and MP2 in a quadruple-zeta one, in the DFT code, 4 runs (16 to 18 atoms): 142 to 1,034 s each on 16 vCPUs (AMD EPYC, Intel Xeon).", "PBE0-D3(BJ) relaxations and vibrations, in the DFT code, 2 runs (1 to 2 atoms): 3 to 4 s each on 4 vCPUs (AMD EPYC).", "single points in four functionals, with PBE0's charges and bond orders, in the DFT code, 2 runs (1 to 2 atoms): 4 to 6 s each on 4 vCPUs (AMD EPYC).", "CCSD(T) in a triple-zeta basis, and MP2 in a quadruple-zeta one, in the DFT code, 2 runs (1 to 2 atoms): 2 to 3 s each on 4 vCPUs (AMD EPYC).", "search for a saddle point, with the learned potential OrbMol-v2, 6 runs (18 atoms): 131 to 314 s each on 4 vCPUs (AMD EPYC, Intel Xeon).", "PBE0-D3(BJ) saddle search and vibrations, in the DFT code (18 atoms): 278 s on 8 vCPUs (Intel Xeon).", "ωB97M-V saddle search, relaxations and vibrations, in the DFT code (18 atoms): 436 s on 16 vCPUs (Intel Xeon)."]}